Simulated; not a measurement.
{"step": "Rh(MeCp)(chd)* → Rh(chd)* + (MeCp)*", "covered_by": "(MeCp)*, 3 in the cell, or 1.7 a nm²", "abbreviations": {"MeCp": "methylcyclopentadienyl, C6H7", "chd": "1,3-cyclohexadiene, C6H8"}, "face": "Rh(211)", "about": "Part of a network of reactions for the thermal atomic layer deposition of Rh on itself. The slab was cut from the crystal at rev-vdW-DF2's lattice (a = 3.811 Å), and is 8.4 Å thick, with its lowest 50% of atoms held. It has (111) terraces three atoms wide, between (100) steps. In rev-vdW-DF2's tests of this slab with Cl, CO and an adatom, a finer k-mesh than the energies' moved an energy of adsorption by up to 0.02 eV (1.3%), a wider cell (where the site was the same) by 0.006 eV (0.4%), and more held layers by 0.03 eV (1.7%), where the percentages are of those energies' mean size. The clean slab has no moment in rev-vdW-DF2, but r²SCAN+rVV10 has a magnetic state that is 2 meV an atom lower, which isn't used.", "method": "Plane-wave PAW DFT in our DFT code. rev-vdW-DF2 made the structures and vibrations, from starts that learned potentials proposed, and r²SCAN+rVV10, optB88-vdW and RPBE are single points on those structures. optB88-vdW is close kin to rev-vdW-DF2, so their agreement shows little. RPBE has no dispersion, so it binds large fragments too weakly, to the slab and to each other. A star marks what is adsorbed. Energies are electronic, with no zero-point energy unless they say so. PET-MAD ran with D3 dispersion. The slab is Rh120, with its lowest 60 atoms held, in a cell of 1.78 nm² by 27.5 Å, with a dipole correction. Its k-mesh is 2×2 shifted for structures and 2×2 shifted for energies, which are extrapolated from a Gaussian smearing of 0.2 eV. Each energy had a search for lower electronic states. rev-vdW-DF2's also tested for a magnet, and the other methods have spin only where it found one. In a bond or a structure the slab's atoms are marked (s) and the layer's (l), and z is from the slab's highest atom under the layer alone. Atoms count as bonded within 1.22 times the sum of their covalent radii plus 0.1 Å, and hollows of different stacking aren't told apart. Wavenumbers are with the slab held still, so by the reduced mass the stretch of a bond to one of its atoms is too low, by up to about half where that atom is much the lighter. The layer is held still too, so the stretch of a heavy atom's bond to one of its light atoms can be several times too low. The layer's copies are spectators, and whatever the equation names is added to them. Every structure has that same count, which stay whole on the slab but are arranged anew, and its energy is taken against the layer alone, as its own search arranged it, which needn't be the lowest way. What is added can squeeze the spectators into the rest of a small cell, which can cost more than on a wide face at this coverage. Only a metal atom that is added, bare or in a complex, may bond to spectators, and not if one of its ligands is their like. Any other bond to one counts as another species, and so as another step. Whether such a layer would form, or last at a process's temperature, isn't tested here. Each reactant and product is at its lowest found, in a cell of its own with the whole layer. But Rh(MeCp)(chd)* was sought by landing the free molecule, so a lower form may lie behind a barrier. A path may pass through such a form, and the values still count from the given one.", "the_layer_alone_in_rev-vdW-DF2": {"copies_by_their_bonds": {"C to 1 Rh (×5)": 3}}, "search": "The learned potential PET-MAD began 32 scans, tried tops in 80 further arrangements of the spectators, and refined the lowest. DFT tried 2 of its lowest paths, and a lower one may exist. Moves between sites, of the spectators too, are taken to be faster than the step.", "known_errors": ["Against 15 barriers of small molecules on Ru, Rh, Ir and NiAl, derived from measurements (three are those of functionals that match molecular beams, one of them RPBE), the mean absolute error was 0.41 eV (46% of the mean size) in rev-vdW-DF2, 0.50 (55%) in r²SCAN+rVV10, 0.35 (39%) in optB88-vdW and 0.16 (18%) in RPBE. On average rev-vdW-DF2 put the 7 from the gas 0.56 eV (77%) too low, the 5 splittings on the surface 0.29 eV (31%) too low and the 3 recombinations 0.28 eV (22%) too high. In rev-vdW-DF2, 29 differences between them of over 0.2 eV (0.87 on average) were 58% off, and 86% had the right sign. So rev-vdW-DF2 missed our pass mark (0.2 eV and 25%, with differences under 50% off and 85% right in sign). RPBE met it. Trends between faces are barely tested. No measured case had a halogen, a precursor or a large ligand, or was on Mo or a silicide.", "In all 26 whole reactions that were checked against tabulated enthalpies (of metal halides, carbonyls and RuO₄), all four methods put the way from the gaseous precursor to the film too far uphill, by a mean 1.6 to 1.9 eV a molecule (47% to 57% of the mean size). Their spread doesn't show this error, and how it's shared among the steps is unknown.", "That check is of clean faces. Among spectators only two values were checked, water's binding among O on Ru and CO's barrier to burning among O on Rh (with 0.44 of a layer, against the measured 0.5), and the mean absolute error was 0.18 eV (20% of the mean size) in rev-vdW-DF2, 0.33 (37%) in r²SCAN+rVV10, 0.18 (21%) in optB88-vdW and 0.27 (30%) in RPBE. These are too few for a pass.", "A lower arrangement may exist. A fragment that is no step's reactant has seldom had such a start.", "Of 161 random states and tops on covered faces, a search twice as long from another seed found one lower by over 0.1 eV for 29 (18%), by 1.12 eV at most, and only a higher one for 25. It found one for 1 of the 2 that had none.", "In 14 random cases with no spin in the narrower cells, VASP's r²SCAN+rVV10 gave the saddles' heights over their two ends within 0.008 eV of this program's on average (1.0% of their mean size), and 0.04 eV at worst."], "outcome": "On the lowest proposed path DFT found no saddle, and its start relaxed straight to the products. The top is no stationary point: DFT relaxed it with its reacting coordinates held where PET-MAD's path was highest, and with springs on any other bond within the adsorbate that was about to part.", "top_above_the_reactants_eV": {"covered": {"rev-vdW-DF2": 0.38, "r²SCAN+rVV10": 0.28, "optB88-vdW": 0.48, "RPBE": 1.17, "range": "0.89 eV, 154% of their mean size (0.20 eV without RPBE)"}, "clean": {"rev-vdW-DF2": 0.05, "r²SCAN+rVV10": 0.05, "optB88-vdW": 0.04, "RPBE": 0.02}}, "top_above_the_free_molecule_eV": {"covered": {"rev-vdW-DF2": -2.23, "r²SCAN+rVV10": -2.77, "optB88-vdW": -2.24, "RPBE": 1.6, "range": "4.37 eV, 198% of their mean size (0.54 eV without RPBE)", "signs": "differ, but only by RPBE's"}, "clean": {"rev-vdW-DF2": -3.26, "r²SCAN+rVV10": -3.91, "optB88-vdW": -3.19, "RPBE": 0.05}}, "entrance": "PET-MAD pressed the molecule through the layer onto the slab and lifted it off in several ways, and DFT relaxed only the highest point of the lowest one or two, with the height of its centre held and springs that keep its bonds from stretching far, which can raise it. A point whose layer then moved by over 0.8 Å is passed over, so the easiest way in may be lower. It lay 5.9 Å from the slab, and at -0.14 eV against the free molecule in rev-vdW-DF2. So no clear barrier over the gas was seen, but the potential may hide one further in.", "rates": {"about": "By transition-state theory, at kT/h over the highest in free energy of the top and the two sides, with no tunnelling, diffusion or count of equivalent paths. Where two fragments meet, a constant is per site, and is to be multiplied by both coverages. The adsorbate's atoms vibrate harmonically on a rigid slab, with imaginary modes and those under 50 cm⁻¹ raised to that, which understates the entropy of what is loosely bound. They leave out the layer's own vibrations and the entropy of its arrangements. The products apart have no energy here, so no rise to them is counted.", "°C": [200, 300, 400], "forward": {"rev-vdW-DF2_zero_point_change_to_the_top_eV": -0.07, "rev-vdW-DF2_prefactor_over_the_top_at_300_°C_per_s": "1.7e+12", "log10_rate_constant_per_s": {"rev-vdW-DF2": [8.9, 9.5, 10.0], "r²SCAN+rVV10": [10.0, 10.4, 10.7], "optB88-vdW": [7.8, 8.6, 9.2], "RPBE": [0.4, 2.5, 4.0], "range": [9.6, 7.9, 6.7], "range_without_RPBE": [2.2, 1.8, 1.5]}}, "from_the_gas": {"about": "Of an ideal gas that is trapped at every collision, and then either leaves or takes this step, on 15 sites a nm². It assumes a free way to where the path begins, which may be a ready hole in the layer, so the real chance may be orders of magnitude lower.", "collisions_per_site_and_s_at_10_Pa": [5000.0, 4500.0, 4200.0], "log10_chance_per_collision_if_the_way_in_is_free": {"rev-vdW-DF2": [0.0, 0.0, 0.0], "r²SCAN+rVV10": [0.0, 0.0, 0.0], "optB88-vdW": [0.0, 0.0, 0.0], "RPBE": [-23.3, -20.4, -18.2], "range": [23.3, 20.4, 18.2], "range_without_RPBE": [0.0, 0.0, 0.0]}}}, "in_rev-vdW-DF2": {"apart": {"Rh(MeCp)(chd)*": "Rh to 3 Rh; C to 1 Rh (×3)"}, "along_the_path": {"top": {"eV_against_the_top_on_the_structures_mesh": 0.0, "parting_Rh1–C7_Å": 2.38, "bonded": "Rh to 5 Rh; C to 1 Rh (×4)"}, "after": {"eV_against_the_top_on_the_structures_mesh": -0.85, "parting_Rh1–C7_Å": 3.28, "bonded": "Rh to 5 Rh; C to 1 Rh (×5)"}}, "at_the_top": {"bonds_to_the_slab_Å": {"Rh1–Rh(s)": [2.62, 2.78, 2.83, 2.96, 2.98], "C6–Rh(s)": [2.15], "C9–Rh(s)": [2.16], "C11–Rh(s)": [2.24], "C13–Rh(s)": [2.11]}, "own_bonds_Å": {"C2–C6": 1.51, "Rh1–C7": 2.38, "C6–C7": 1.48, "C7–C9": 1.49, "C9–C11": 1.44, "C6–C13": 1.5, "C11–C13": 1.46, "Rh1–C15": 2.14, "Rh1–C17": 2.2, "C15–C17": 1.44, "Rh1–C19": 2.38, "C17–C19": 1.41, "C19–C21": 1.51, "C21–C24": 1.54, "Rh1–C27": 2.24, "C15–C27": 1.41, "C24–C27": 1.51}, "bader_charge_e": -0.18, "bader_charges_e": {"Rh1": 0.25, "C2": 0.01, "C6": -0.06, "C7": -0.13, "C9": -0.08, "C11": -0.11, "C13": -0.1, "C15": -0.09, "C17": -0.11, "C19": -0.08, "C21": 0.05, "C24": 0.05, "C27": -0.08}, "work_function_eV": {"the_layer_alone": 4.05, "with_it": 3.63}, "wavenumbers_cm-1": "191i 76 88 102 111 128 133 142 161 168 186 212 223 236 265 304 332 349 395 405 420 526 538 556 559 624 667 740 758 770 777 799 819 844 853 857 867 898 907 921 958 970 978 991 995 998 1024 1040 1107 1113 1119 1155 1174 1197 1216 1254 1282 1288 1311 1319 1323 1336 1376 1402 1413 1415 1419 1450 1456 2823 2862 2895 2910 2929 2945 2966 2975 2989 2997 3013 3017 3091 3118 3119", "to_the_nearest_spectators_Å": ["H28–H(l) 1.81", "H20–H(l) 1.97", "H18–H(l) 2.30"], "structure_Å": "Rh1 0.00 0.00 0.99; C2 -0.29 3.90 1.92; H3 -0.33 3.93 3.02; H4 -1.14 3.31 1.54; H5 -0.42 4.92 1.53; C6 1.02 3.29 1.47; C7 1.27 1.86 1.76; H8 0.67 1.53 2.62; C9 2.75 1.74 1.89; H10 3.22 0.88 2.37; C11 3.33 3.05 1.97; H12 4.25 3.29 2.50; C13 2.28 4.04 1.74; H14 2.24 4.94 2.37; C15 0.47 -1.89 1.87; H16 0.68 -2.70 1.16; C17 -0.88 -1.57 2.26; H18 -1.74 -2.21 1.97; C19 -1.04 -0.44 3.09; H20 -2.05 -0.09 3.28; C21 -0.06 -0.13 4.19; H22 -0.38 -0.67 5.10; H23 -0.11 0.94 4.45; C24 1.38 -0.53 3.80; H25 1.73 -1.36 4.44; H26 2.07 0.30 3.98; C27 1.45 -1.01 2.37; H28 2.45 -1.06 1.92; Rh(s) -0.53 1.27 -1.43; Rh(s) 0.03 -1.37 -1.49; Rh(s) 1.88 0.37 -0.79; Rh(s) -2.14 -1.79 -0.07; Rh(s) -2.69 0.81 0.05; Rh(s) 1.26 3.03 -0.65; Rh(s) 3.71 2.09 -0.01; Rh(s) 3.17 4.75 -0.04; H(l) 3.30 -2.63 2.21; H(l) -3.66 -0.51 2.22; H(l) -3.27 -3.92 2.11"}}, "notes": ["On the clean face, the reactants are still whole on both sides of the saddle, so it only changes how they're bound.", "In RPBE the reactant lies above the free molecule at this structure, so barriers and rates from that state mean little there."], "doubts": ["Some of these results are doubtful; see the notes after them."], "notes_on_the_results": {"doubts": ["In rev-vdW-DF2 1 of 5 starts of Rh(MeCp)(chd)* didn't stay as they were. The lowest of those became Rh(chd)* + (MeCp)*, 0.47 eV below the given state, which may be short-lived.", "Rh(MeCp)(chd)* on the clean face has a ring that lies on the slab, and holds its Rh by only one carbon, so it's well on the way to splitting.", "Another path has a saddle in rev-vdW-DF2, at +0.47 eV from this top."]}, "run_times": ["a search for a fragment's layers with the learned potential PET-MAD (250 atoms): 10,582 s on 16 vCPUs (AMD EPYC).", "anneals by molecular dynamics, and relaxations with a learned potential, and not DFT (159 atoms): 96 s on one shared H100.", "relaxations with a learned potential, and not DFT (159 atoms): 2 s on one shared H100.", "rev-vdW-DF2 relaxation of a slab in our DFT code, 4 runs (159 atoms): 344 to 1,196 s each on 16 vCPUs (AMD EPYC).", "rev-vdW-DF2 single point on a slab in our DFT code, with a search for lower electronic states, 3 runs (159 to 187 atoms): 89 to 834 s each on 16 vCPUs (AMD EPYC, Intel Xeon).", "a search for a fragment's poses with the learned potential PET-MAD (148 atoms): 2,821 s on 16 vCPUs (AMD EPYC).", "a search for a step's saddles with the learned potential PET-MAD, 2 runs (148 to 187 atoms): 2,049 to 4,122 s each on 16 vCPUs (AMD EPYC, Intel Xeon).", "a search for a fragment's poses among spectators with the learned potential PET-MAD (187 atoms): 3,893 s on 16 vCPUs (Intel Xeon).", "rev-vdW-DF2 search for a saddle and its ends in our DFT code, with the learned potential PET-MAD choosing the steps (187 atoms): 7,305 s on 16 vCPUs (Intel Xeon).", "r²SCAN+rVV10 single point on a slab in our DFT code, with a search for lower electronic states, 2 runs (159 to 187 atoms): 297 to 441 s each on 16 vCPUs (AMD EPYC, Intel Xeon).", "optB88-vdW single point on a slab in our DFT code, with a search for lower electronic states, 2 runs (159 to 187 atoms): 95 to 104 s each on 16 vCPUs (AMD EPYC).", "RPBE single point on a slab in our DFT code, with a search for lower electronic states, 2 runs (159 to 187 atoms): 100 to 105 s each on 16 vCPUs (AMD EPYC).", "rev-vdW-DF2 force constants of an adsorbate by finite differences in our DFT code, 5 runs (187 atoms): 1,769 to 8,742 s each on 16 vCPUs (AMD EPYC, Intel Xeon)."]}